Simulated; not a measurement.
{"formula": "FeAl2O4", "space_group": "I4_1/amd", "property": "a structure, formation energy and energy above competing phases from up to four learned potentials", "method": {"name": "a look by learned potentials, starting from the crystal as relaxed in r²SCAN+U (U = 2.5 eV on Fe)", "program": "UPET 0.3.1; MACE 0.3.16; ASE 3.30", "run_in": "the learned potential PET-OMATPES", "as_run": ["Learned potentials relaxed the crystal again, with its symmetry kept, so the structure and all values here come from their relaxations and not from DFT's. They give no moments and no gap. This is PET-OMATPES's structure."], "in_general": "Up to four learned potentials, and not DFT, relax the crystal, its elements and its likeliest competing phases: PET-MAD 1.6 and PET-OMATPES, which learned r²SCAN, and PET-OMat and MACE-MPA-0, which learned PBE. The first that suits it gives the values. None has dispersion or tells magnetic orders apart. For nine in ten dense, nonmagnetic crystals, volume was within 1% of r²SCAN's, and energy above competing phases within 25 meV per atom. ASE relaxes each structure, and our own scripts compare their energies. A gas is taken as a solid, with a fixed correction to r²SCAN's gas in the potentials that learned that functional."}, "notes": ["potential | learned from | space group | volume (Å³ per atom) | formation energy (eV per atom) | height above the lowest mixture (meV per atom) | height above the formula's lowest other listed structure (meV per atom)", "PET-OMATPES learned plain r²SCAN, with no Hubbard U and no fitted references, so its energies aren't on the scale of a ground state in r²SCAN+U.", "Fixed settings of the potentials' relaxations of a crystal and its competing phases, unless a run says otherwise: BFGS moves the atoms and the cell together, in steps of up to 0.15 Å, until the forces are under 0.003 eV/Å or ten energies in a row lie within 0.04 meV per atom. It stops after 300 steps, or fewer in a cell of over 20 atoms, and has then settled only if its energy moved by under 2 meV per atom in the last fifth of those steps."], "caution": "Some of these results are doubtful; see the notes after them.", "values": {"volume_in_a_learned_potential_at_its_own_relaxed_structure_in_Å³_per_atom": 9.56, "formation_energy_in_a_learned_potential_at_its_own_relaxed_structures_in_eV_per_atom": -2.732, "energy_above_competing_phases_in_a_learned_potential_at_its_own_relaxed_structures_in_meV_per_atom": 25}, "structure": {"origin_choice": 2, "cell": {"a": 5.715, "c": 8.294}, "sites": [["Fe", "4a", 0, 0.75, 0.125], ["Al", "8d", 0, 0, 0.5], ["O", "16h", 0, 0.0284, 0.2682]], "relaxed_in": "r²SCAN+U (U = 2.5 eV on Fe)", "starting_structure": "a calculated one from the Materials Project"}, "notes_on_the_results": {"notes": ["Learned potentials relaxed the crystal again, with its symmetry kept, so the structure and all values here come from their relaxations and not from DFT's. They give no moments and no gap. This is PET-OMATPES's structure.", "Relaxed FeAl₂O₄: space group Fd-3m, 14 atoms in the primitive cell, 9.56 Å³ per atom, 4.31 g/cm³", "{\"group\": \"Fd-3m\", \"origin\": 2, \"cell\": {\"a\": 8.121}, \"sites\": [[\"Fe\", \"8a\", 0.125, 0.125, 0.125], [\"Al\", \"16d\", 0.5, 0.5, 0.5], [\"O\", \"32e\", 0.2653, 0.2653, 0.2653]]}", "The crystal began in space group I4_1/amd with 14 atoms in the primitive cell, and ended within 0.03 Å of this higher symmetry.", "Neighbours: Fe has 4 O at 1.97 Å [FeO₄ tetrahedron]. Al has 6 O at 1.91 Å [AlO₆ octahedron, angles 82 to 98°]. O has 3 Al at 1.91 Å and 1 Fe at 1.97 Å. The shortest Al–Al distance is 2.87 Å, Fe–Al 3.37 Å and Fe–Fe 3.52 Å.", "PET-OMATPES | r²SCAN | Fd-3m | 9.56 | −2.732 | 25 | −12", "PET-OMat | PBE | Fd-3m | 9.99 | not given | not given | −10", "MACE-MPA-0 | PBE | Fd-3m | 10.06 | not given | not given | −19", "Each potential's energies are on its own scale. It relaxed the elements too, and the listed phases that were likeliest to compete: 12 compounds of other formulas and one other structure of this formula. In PET-OMATPES the energy above these competing phases is 25 meV per atom, which is the height above the mixture.", "PET-MAD is left out, since it learned from calculations without spin. PET-OMat and MACE-MPA-0 learned the oxides and fluorides of Fe with a Hubbard U and the metal without, so those energies can't be compared. Given the above, the following numbers count as no result, and can be far off. PET-MAD gave a volume of 9.28 Å³ per atom, a formation energy of −2.480 eV per atom, a height of 281 meV per atom above the lowest mixture and a height of 45 meV per atom above the formula's lowest other listed structure. PET-OMat gave a formation energy of −2.178 eV per atom and a height of 45 meV per atom above the lowest mixture. MACE-MPA-0 gave a formation energy of −2.121 eV per atom and a height of 38 meV per atom above the lowest mixture.", "In PET-OMATPES, the lowest mixture is 57% Al₂O₃ (from the Materials Project, space group R-3c), 40% Fe₂AlO₄ (from the Materials Project, space group Fd-3m) and 3% elemental Fe (space group Im-3m), by atoms. In PET-OMat, MACE-MPA-0 and PET-MAD, it is 71% Al₂O₃ (from the Materials Project, space group R-3c), 24% Fe₂O₃ (from the Materials Project, space group R-3c) and 5% elemental Fe (space group Im-3m), by atoms. In each potential, the formula's lowest other listed structure is FeAl₂O₄ (from the Materials Project, space group P3m1).", "Relaxing the crystal took 4 steps in PET-OMATPES (from PET-OMat's result), 10 steps in PET-OMat and 10 steps in MACE-MPA-0."]}, "run_times": {"this_calculation": ["The learned potentials MACE-MPA-0, PET-MAD, PET-OMat and PET-OMATPES, relaxation in each, 19 runs: from 16 s (1 atom) to 96 s (56 atoms) on 4 vCPUs, summing to 11 min."]}}